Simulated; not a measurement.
{"formula": "Li7Ba2CuN4", "space_group": "Imm2", "property": "refractive index and optical absorption", "method": {"name": "r²SCAN by independent particles, moved to HSE06's gap, without excitons, local fields, phonons or spin–orbit coupling", "program": "dft", "known_error": "In our tests on 54 crystals with direct gaps over 1.2 eV, it missed the refractive index measured below the gap by 3% on average, while Abbe numbers were about a quarter too high, and absorption near the edge was often only half the measured."}, "notes": ["The onsets share the error of HSE06's gap. In our tests on 80 compounds of Cu or Ag, HSE06 missed the measured gap by 0.35 eV on average, and was usually too narrow.", "Coordinates of k are in the reciprocal axes of the conventional cell."], "caution": "Some of these results are doubtful; see the notes after them.", "structure": {"cell": {"a": 3.735, "b": 3.849, "c": 28.437}, "sites": [["Li", "2a", 0, 0, 0], ["Li", "2a", 0, 0, 0.1543], ["Li", "2a", 0, 0, 0.4731], ["Li", "2a", 0, 0, 0.6781], ["Li", "2b", 0, 0.5, 0.4035], ["Li", "2b", 0, 0.5, 0.7207], ["Li", "2b", 0, 0.5, 0.93], ["Ba", "2a", 0, 0, 0.5766], ["Ba", "2b", 0, 0.5, 0.8267], ["Cu", "2b", 0, 0.5, 0.2502], ["N", "2a", 0, 0, 0.3972], ["N", "2a", 0, 0, 0.7527], ["N", "2b", 0, 0.5, 0.0038], ["N", "2b", 0, 0.5, 0.6463]], "relaxed_in": "r²SCAN", "starting_structure": "a calculated one, made by putting other elements into a structure from the Materials Project or the Crystallography Open Database and relaxing it with the learned potential PET-OMat"}, "values": {"refractive_index_at_long_wavelengths": 2.52, "electronic_permittivity": 6.35, "refractive_index_at_589_nm": 2.69, "refractive_index_at_589_nm_by_polarisation": {"along a": 2.51, "along b": 2.58, "along c": 2.99}, "birefringence_at_long_wavelengths": 0.341, "birefringence_at_589_nm": 0.484, "abbe_number": null, "onset_of_direct_absorption_at_1_per_μm_eV": 1.4, "onset_above_band_gap_eV": 0.06, "onset_of_direct_absorption_at_10_per_μm_eV": 2.49, "direct_absorption_at_589_nm_per_μm": 4.6, "efficiency_of_an_ideal_solar_cell_0.5_μm_thick_by_direct_absorption_percent": 31.2}, "ground_state": {"method": "r²SCAN", "program": "dft", "energy_above_hull_meV_per_atom": 10, "magnetic_order": "none"}, "notes_on_the_results": {"notes": ["Every transition is moved up by 0.76 eV, which makes the least direct gap 1.40 eV, as in HSE06. The band gap in HSE06 is 1.34 eV, and without phonons nothing is absorbed between the two.", "The transition across r²SCAN's least direct gap, at a point near k = (0.5, 0.45, 0), is weak: its Kane energy 2|p|²/m is 0.29 eV, as a mean over polarisations (0.86 along a, 0.00 along b and 0.00 along c). The first transition at that point whose mean Kane energy is 1 eV or more lies 2.11 eV higher.", "Some polarisation reaches 1 per μm at 1.40 eV, and at 2.10 eV all of them do, a spread of 0.70 eV. By axis, it is first reached at 1.40 eV along a, 1.93 eV along b and 2.10 eV along c.", "Up to 8 eV, the mean ε₂, smoothed by 0.1 eV, has peaks of 1.9 at 1.6 eV and 8.6 at 4.5 eV.", "Light of 589 nm lies above the direct gap, so the index there is the real part of a complex one, which we haven't tested and which can change fast with the wavelength. The mean index rises by 0.3488 from 656 to 486 nm, for an Abbe number of 4.9, which doesn't count, since the crystal absorbs at or near those wavelengths.", "Sunlight (AM1.5G) offers 35.1 mA/cm² above the band gap of 1.34 eV, of which a film 500 nm thick on a mirror, with no reflection at its front, absorbs 32.5 by direct transitions. With only the radiative loss of a perfect absorber with that gap, a film's efficiency would be 31.2%. That is as uncertain as the absorption near the edge.", "The shift exceeds the gap that it corrects, so the strength of the absorption near the edge is uncertain.", "The remaining notes are on the crystal's structure and ground state.", "At its size, the gap in r²SCAN is typically 20 to 40% too narrow, by our tests, and can be under half the real one."]}, "run_times": {"this_property": ["HSE06 single point with band energies (14 atoms, 81 k-points, bands at 5 k-points): 25 s on 16 vCPUs (AMD EPYC).", "r²SCAN single point with independent-particle optics (14 atoms, 160 k-points, 80-point k-mesh for the optics, 94 bands, k·p interpolation between the k-points): 49 s on 4 vCPUs (AMD EPYC).", "r²SCAN single point with independent-particle optics (14 atoms, 160 k-points, 1 k-point for the optics, 29 empty bands): 26 s on 4 vCPUs (AMD EPYC).", "Together these used 12 vCPU-minutes."]}}